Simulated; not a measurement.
{"formula": "Zr2Ir3Ga", "space_group": "P6_3/mmc", "property": "electric field gradients and quadrupole couplings", "method": {"name": "r²SCAN", "program": "dft", "known_error": "These runs use's own PAW data, which differ from the ground state's."}, "notes": ["The gradients are for atoms at rest. Vzz is the tensor's principal value of largest size. A coupling is the size of eQVzz/h, for the isotope's tabulated quadrupole moment Q (Stone, IAEA, INDC(NDS)-0833, 2021).", "Spin–orbit coupling is left out, which can move the gradients at and beside Ir. In our tests it moved some heavy elements' by next to nothing, and Bi's in Bi₂Se₃ by over half."], "caution": "Some of these results are doubtful; see the notes after them.", "values": {"sites": {"Zr": {"Vzz_1e21_V_per_m2": 1.37, "asymmetry": 0.0, "isotope": "91Zr", "quadrupole_coupling_size_MHz": 5.83, "highest_NQR_line_MHz": 1.75}, "Ir": {"Vzz_1e21_V_per_m2": -21.9, "asymmetry": 0.4, "Vzz_axis": "at right angles to c", "isotope": "191Ir", "quadrupole_coupling_size_MHz": 432, "highest_NQR_line_MHz": 222}, "Ga": {"Vzz_1e21_V_per_m2": -7.43, "asymmetry": 0.0, "isotope": "69Ga", "quadrupole_coupling_size_MHz": 30.7, "highest_NQR_line_MHz": 15.4}}}, "structure": {"cell": {"a": 5.397, "c": 7.898}, "sites": [["Zr", "4f", "1/3", "2/3", 0.0584], ["Ir", "6h", 0.8301, 0.6602, 0.25], ["Ga", "2a", 0, 0, 0]], "relaxed_in": "r²SCAN", "starting_structure": "a calculated one from the Alexandria database"}, "ground_state": {"method": "r²SCAN", "program": "dft", "energy_above_hull_meV_per_atom": 46, "magnetic_order": "none"}, "notes_on_the_results": {"notes": ["By Löwdin's projections in the DFT code, Ir's d orbitals hold 8.00 electrons, and dxy + dx²−y² − (dxz + dyz)/2 − dz² is +0.12, with z along the axis of Vzz. These counts move charge from anions to cations, so they compare only between sites with like neighbours, and to about 0.03 electron. A positive imbalance makes Vzz more positive, but uneven p orbitals, which aren't counted, often outweigh it.", "The gradient at Ir is less sure than the known error says.", "At Zr and Ga, a coarser mesh of k-points may change the gradient by up to a quarter, or by 0.04 × 10²¹ V/m² where it is small."]}, "run_times": {"this_property": ["r²SCAN single point with electric field gradients (12 atoms, 1,152 k-points): 65 s on 4 vCPUs (Intel Xeon).", "r²SCAN single point with electric field gradients on a coarser k-mesh as a check (12 atoms, 567 k-points): 40 s on 4 vCPUs (Intel Xeon).", "r²SCAN single point (12 atoms, 567 k-points): 18 s on 4 vCPUs (Intel Xeon).", "Together these used 8.2 vCPU-minutes."]}}